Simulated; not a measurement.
{"formula": "LaMn2P2", "space_group": "I4/mmm", "property": "relaxed structure and formation energy", "method": {"name": "r²SCAN", "program": "dft", "known_error": "On magnetic metals in our tests, it missed measured formation enthalpies by 0.08 eV per atom and volumes by 2% on average. Its competing phases and elements may have used one too. Put on one zero, their energies agreed within 0.13 meV per atom in nine of ten, but about one magnetic run in fifty ended in another state."}, "notes": ["A learned potential took the relaxation's first steps, and DFT finished it. No distortion of lower symmetry was looked for, except any that an order of spins or orbitals brings, so the crystal may be unstable against one.", "The hull is built from a list of measured and predicted phases of these elements, in the same method. Most of those were relaxed by a learned potential and then loosely by DFT, which in a few left the potential's cell as it was.", "In our tests the cohesive energies of 22 transition metals missed by 0.4 eV per atom on average, and a compound carries its elements' errors in proportion.", "The states at the Fermi level are averaged over about 0.1 eV.", "Our list of phases has no other structure of this formula, so none was compared.", "r²SCAN can give a metal moments that are too large, or that the real one lacks, and can choose the wrong order.", "r²SCAN's large moments on Mn made several metals' volumes over 5% too large in our tests."], "structure": {"cell": {"a": 3.888, "c": 12.269}, "sites": [["La", "2a", 0, 0, 0], ["Mn", "4d", 0, 0.5, 0.25], ["P", "4e", 0, 0, 0.366]], "relaxed_in": "r²SCAN", "before_relaxation": {"source": "a calculated one, made by putting other elements into a structure from the Materials Project or the Crystallography Open Database and relaxing it with the learned potential PET-OMat", "space_group": "I4/mmm", "cell": {"a": 3.752, "c": 11.848}, "sites": [["La", "2a", 0, 0, 0], ["Mn", "4d", 0, 0.5, 0.25], ["P", "4e", 0, 0, 0.3598]]}}, "values": {"formation_energy_eV_per_atom": -1.052, "energy_above_hull_meV_per_atom": 9, "cohesive_energy_eV_per_atom": 4.48, "band_gap_eV": 0.0, "states_at_fermi_level_per_eV_per_atom": 0.45, "unenhanced_sommerfeld_coefficient_mJ_per_K2_per_mol_of_atoms": 1.05, "density_g_per_cm3": 5.57, "volume_Å3_per_atom": 18.54, "magnetic_order": "antiferromagnetic", "kind_of_order_is_decided_in_this_method": true, "net_moment_μB_per_formula_unit": 0.0, "dimensions_of_bonding": 3, "is_polar": false, "nearest_neighbours_Å": {"Mn–P": 2.41, "La–P": 3.2}, "neighbours": {"La": "8 P at 3.20 Å, 8 Mn at 3.63 Å and 4 La at 3.89 Å [LaP₈ cube]", "Mn": "4 P at 2.41 Å and 4 Mn at 2.75 Å [MnP₄ tetrahedron]", "P": "4 Mn at 2.41 Å and 4 La at 3.20 Å"}, "lowest_mixture_of_other_formulas": [{"formula": "Mn2P", "space_group": "Pnma", "share_of_atoms": 0.6, "formation_energy_eV_per_atom": -0.553, "structure_is_by_analogy": true}, {"formula": "LaP", "space_group": "Fm-3m", "share_of_atoms": 0.4, "formation_energy_eV_per_atom": -1.823, "structure_is_from": "the Materials Project"}], "energy_above_that_mixture_meV_per_atom": 9}, "notes_on_the_results": {"notes": ["Through its 8 P, La shares faces with 4 La, edges with 4 La and 8 Mn, and corners with 16 Mn. Through its 4 P, Mn shares edges with 4 La and 4 Mn, and corners with 8 La and 4 Mn (Mn–P–Mn 108°).", "The formation energy is relative to double hcp La, antiferromagnetic δ-Mn (lower in r²SCAN than its usual form) and black P (measured enthalpies usually start from red P or else from white P, which lies higher).", "The Mn₂P in the mixture lies 18 meV per atom below a measured form, which is in space group P-62m (COD 1539073).", "The relaxed crystal is itself among the listed phases, one built by analogy with a form of LaFe₂P₂."]}, "run_times": {"relaxation_and_ground_state": ["r²SCAN single point, 29 runs: from 4 s (5 atoms, 100 k-points, spin-polarised) to 2.2 min (20 atoms, 128 k-points, spin-polarised, light settings) on 4 vCPUs, summing to 12 min.", "r²SCAN relaxation, 4 runs (spin-polarised, 6 steps): from 19 s (5 atoms, 512 k-points) to 58 s (20 atoms, 135 k-points) on 4 vCPUs, summing to 2.5 min.", "r²SCAN relaxation, 2 runs (spin-polarised): 4 s (5 atoms, 400 k-points, 8 steps) and 5 s (20 atoms, 120 k-points, 7 steps) on one H100 GPU.", "r²SCAN single point with band energies (10 atoms, 486 k-points, bands at 126 k-points, spin-polarised): 49 s on 4 vCPUs (Intel Xeon 6975P-C).", "Together these used 63 vCPU-minutes and 9 s of an H100."]}}